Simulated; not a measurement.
{"formula": "MgZrAu6", "space_group": "C2/m", "property": "electric field gradients and quadrupole couplings", "method": {"name": "r²SCAN", "program": "dft", "known_error": "These runs use's own PAW data, which differ from the ground state's."}, "notes": ["The gradients are for atoms at rest. Vzz is the tensor's principal value of largest size. A coupling is the size of eQVzz/h, for the isotope's tabulated quadrupole moment Q (Stone, IAEA, INDC(NDS)-0833, 2021). A site's number counts its element's sites in the structure's order.", "Spin–orbit coupling is left out, which can move the gradients at and beside Au. In our tests it moved some heavy elements' by next to nothing, and Bi's in Bi₂Se₃ by over half."], "caution": "Some of these results are doubtful; see the notes after them.", "values": {"sites": {"Mg": {"Vzz_1e21_V_per_m2": 0.45, "asymmetry": 0.12, "isotope": "25Mg", "quadrupole_coupling_size_MHz": 2.14, "highest_NQR_line_MHz": 0.641}, "Zr": {"Vzz_1e21_V_per_m2": 2.56, "asymmetry": 0.97, "isotope": "91Zr", "quadrupole_coupling_size_MHz": 10.9, "highest_NQR_line_MHz": 2.89}, "Au1": {"Vzz_1e21_V_per_m2": -4.8, "asymmetry": 0.55, "Vzz_axis": "at 36° to its shortest bond (to Mg)", "isotope": "197Au", "quadrupole_coupling_size_MHz": 63.5, "highest_NQR_line_MHz": 33.3}, "Au2": {"Vzz_1e21_V_per_m2": 2.78, "asymmetry": 0.86, "Vzz_axis": "at 30° to its shortest bond (to Au)", "isotope": "197Au", "quadrupole_coupling_size_MHz": 36.8, "highest_NQR_line_MHz": 20.6}, "Au3": {"Vzz_1e21_V_per_m2": -5.04, "asymmetry": 0.8, "Vzz_axis": "at 54° to its shortest bond (to Au)", "isotope": "197Au", "quadrupole_coupling_size_MHz": 66.7, "highest_NQR_line_MHz": 36.8}}}, "structure": {"cell": {"a": 9.161, "b": 4.191, "c": 8.342, "beta": 117.13}, "sites": [["Mg", "2a", 0, 0, 0], ["Zr", "2c", 0, 0, 0.5], ["Au", "4i", 0.2499, 0, 0.3745], ["Au", "4i", 0.2504, 0, 0.8762], ["Au", "4i", 0.4988, 0, 0.2485]], "relaxed_in": "r²SCAN", "starting_structure": "a calculated one from the Alexandria database"}, "ground_state": {"method": "r²SCAN", "program": "dft", "energy_above_hull_meV_per_atom": 32, "magnetic_order": "none"}, "notes_on_the_results": {"notes": ["By Löwdin's projections in the DFT code, Au1's d orbitals hold 9.66 electrons, and dxy + dx²−y² − (dxz + dyz)/2 − dz² is 0.00, with z along the axis of Vzz; Au2's d orbitals hold 9.75 electrons, and dxy + dx²−y² − (dxz + dyz)/2 − dz² is +0.03, with z along the axis of Vzz; Au3's d orbitals hold 9.71 electrons, and dxy + dx²−y² − (dxz + dyz)/2 − dz² is −0.02, with z along the axis of Vzz. These counts move charge from anions to cations, so they compare only between sites with like neighbours, and to about 0.03 electron. A positive imbalance makes Vzz more positive, but uneven p orbitals, which aren't counted, often outweigh it.", "The gradient at Au1, Au2 and Au3 is less sure than the known error says. Those of linear gold(I) were 11 to 38% too small, and those of square-planar gold(III) up to 1.9 mm/s off, most of all where the measured one is near zero.", "At Mg and Zr, a coarser mesh of k-points may change the gradient by up to a quarter, or by 0.04 × 10²¹ V/m² where it is small.", "Where the asymmetry is near 1, Vzz's sign and axis say little."]}, "run_times": {"this_property": ["r²SCAN single point with electric field gradients (8 atoms, 2,880 k-points): 76 s on 16 vCPUs (Intel Xeon).", "r²SCAN single point with electric field gradients on a coarser k-mesh as a check (8 atoms, 1,344 k-points): 68 s on 4 vCPUs (Intel Xeon).", "r²SCAN single point (8 atoms, 576 k-points): 16 s on 16 vCPUs (AMD EPYC).", "Together these used 29 vCPU-minutes."]}}